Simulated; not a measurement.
{"formula": "CaMg2", "space_group": "P6_3/mmc", "property": "relaxed structure and ground state", "method": {"name": "PBE", "program": "dft", "in_general": "The crystal is relaxed with density functional theory in a plane-wave PAW code, using PBE, a GGA functional, with spin. DFT starts from a learned potential's guess (PET-MAD or PET-OMat) where that lies near the starting structure, and from the starting structure too where the guess goes far. A few collinear magnetic orders are tried wherever a moment survives, and the relaxation keeps the starting symmetry unless such an order lowers it. All this is at 0 K, for perfectly ordered crystals, without zero-point energy, spin–orbit coupling, a Hubbard U or long-range dispersion forces."}, "structure": {"cell": {"a": 6.237, "c": 10.084}, "sites": [["Ca", "4f", "1/3", "2/3", 0.0618], ["Mg", "2a", 0, 0, 0], ["Mg", "6h", 0.8312, 0.6624, 0.25]], "relaxed_in": "PBE", "starting_structure": "a measured one from the Crystallography Open Database", "before_relaxation": {"space_group": "P6_3/mmc", "cell": {"a": 6.261, "c": 10.157}, "sites": [["Ca", "4f", "1/3", "2/3", 0.0619], ["Mg", "2a", 0, 0, 0], ["Mg", "6h", 0.8313, 0.6626, 0.25]]}}, "values": {"volume_Å3_per_atom": 28.31, "density_g_per_cm3": 1.73, "formation_energy_eV_per_atom": -0.124, "band_gap_eV": 0.0, "magnetic_order": "none"}, "measured": ["Measured at an unlisted temperature: a = 6.261 Å and c = 10.157 Å (Amerioun et al., Inorganic Chemistry, 2003; COD 4313238). The relaxed volume is 1.5% smaller. In the measured cell, the relaxed fractional coordinates put every atom within 0.01 Å of its measured place."], "notes_on_the_results": {"notes": ["Relaxed CaMg₂: space group P6_3/mmc, 12 atoms in the primitive cell, 28.31 Å³ per atom, 1.73 g/cm³", "Neighbours: Ca has 12 Mg (3 at 3.61 and 9 at 3.65 Å) and 4 Ca (1 at 3.80 and 3 at 3.81 Å). Mg1 has 6 Mg at 3.11 Å and 6 Ca at 3.65 Å [icosahedron]. Mg2 has 6 Mg (2 at 3.08, 2 at 3.11 and 2 at 3.16 Å) and 6 Ca (2 at 3.61 and 4 at 3.65 Å) [icosahedron].", "Formation energy: −0.124 eV per atom, from fcc Ca (space group Fm-3m) and hcp Mg (space group P6_3/mmc).", "Magnetism: no moments. No lower state came from starting with parallel or opposed spins.", "Band gap (PBE): none, so it is a metal. The density of states at the Fermi level, averaged over about 0.1 eV, is 0.63 per eV per atom."]}, "run_times": {"this_calculation": ["PBE single point, 8 runs (12 atoms): from 10 s (48 k-points, spin-polarised) to 15 s (144 k-points, spin-polarised, light settings) on 4 vCPUs (AMD EPYC), summing to 1.7 min.", "PBE single point, 2 runs (24 atoms, 72 k-points, spin-polarised, light settings): 8 s each on 16 vCPUs (AMD EPYC).", "PBE relaxation (12 atoms, 144 k-points, 5 steps): 12 s on 4 vCPUs (AMD EPYC).", "PBE relaxation (12 atoms, 320 k-points, 4 steps): 6 s on 16 vCPUs (AMD EPYC).", "PBE single point with band energies (12 atoms, 196 k-points, bands at 88 k-points): 7 s on 16 vCPUs (AMD EPYC).", "Together these used 15 vCPU-minutes."]}}